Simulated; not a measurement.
{"formula": "LaClF2", "space_group": "Cmcm", "property": "spin–orbit splittings at the band edges", "method": {"name": "r²SCAN with spin–orbit coupling", "program": "dft", "known_error": "In our tests on 11 semiconductors with no atom heavier than tellurium, r²SCAN's split-off energies were typically 5% under the measured ones (in Carrier and Wei, arXiv:cond-mat/0403409), while its gaps are usually too narrow, and its spin splittings have had only one test against measurement (Sakano et al., arXiv:1205.3005)."}, "notes": ["The bands, and so the gap, were made self-consistent with spin–orbit coupling, with no atom moved.", "The crystal has an inversion, which with time reversal keeps every level twofold, so no band's spins are split.", "Coordinates of k are in the reciprocal axes of the conventional cell.", "The remaining notes are on the crystal's structure and ground state.", "The gap of a halide in r²SCAN is typically 25 to 35% too narrow, by our tests."], "values": {"r²SCAN_gap_without_the_coupling_eV": 5.03, "r²SCAN_gap_with_the_coupling_eV": 4.98, "valence_top_at": "near k = (0.33, 0, 0)", "conduction_bottom_at": "near k = (0.11, 0, 0)", "valence_spin_splitting_meV": 0, "valence_spin_splitting_coefficient_α_eV_Å": 0, "conduction_spin_splitting_meV": 0, "conduction_spin_splitting_coefficient_α_eV_Å": 0}, "structure": {"cell": {"a": 4.023, "b": 10.323, "c": 7.182}, "sites": [["La", "4c", 0, 0.2312, 0.25], ["Cl", "4c", 0, 0.9483, 0.25], ["F", "8f", 0, 0.3198, 0.5653]], "relaxed_in": "r²SCAN", "starting_structure": "a calculated one, made by putting other elements into a structure from the Materials Project or the Crystallography Open Database and relaxing it with the learned potential PET-OMat"}, "ground_state": {"method": "r²SCAN", "program": "dft", "energy_above_hull_meV_per_atom": 4, "magnetic_order": "none"}, "notes_on_the_results": {"notes": ["Without the coupling, neither edge is a threefold level that lies clear of the other bands, so no split-off energy is given."]}, "run_times": {"this_property": ["r²SCAN+SOC single point with band energies (8 atoms, 72 k-points, with a search for the band edges over many further k-points): 9 s on 16 vCPUs (AMD EPYC)."]}}